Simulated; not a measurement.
{"formula": "AgCuSbS4", "space_group": "Imma", "property": "magnetic ground state among collinear orders", "method": {"name": "r²SCAN", "program": "dft", "known_error": "On metals with no moment on V to Ni or in an f shell in our tests, it told rightly whether a magnet has a net moment or is an antiferromagnet in 4 of 7, gave moments to 7 of 18 that have no magnetic order, and made weak magnets' moments several times too large. Its competing phases and elements may have used any of our builds. Put on one zero, their energies agreed within 0.13 meV per atom in nine of ten, but about one magnetic run in fifty ended in another state."}, "notes": ["The moments are spins alone, and a site's is that within a sphere whose radius is about 0.4 of its atom's shortest bond.", "The values with spin–orbit coupling rest on a further run, with no atom moved and the spins started along c. All the others leave it out.", "r²SCAN can give a metal moments that are too large, or that the real one lacks, and can choose the wrong order."], "caution": "Some of these results are doubtful; see the notes after them.", "structure": {"cell": {"a": 6.977, "b": 7.296, "c": 11.399}, "sites": [["Ag", "4e", 0, 0.25, 0.6699], ["Cu", "4c", 0.25, 0.25, 0.25], ["Sb", "4a", 0, 0, 0], ["S", "8h", 0, 0.0406, 0.2249], ["S", "8i", 0.2454, 0.25, 0.5051]], "relaxed_in": "r²SCAN", "starting_structure": "a calculated one from the Alexandria database"}, "values": {"magnetic_order": "antiferromagnetic", "kind_of_order_is_decided_in_this_method": true, "net_moment_μB_per_formula_unit": 0.0, "site_moments_μB": {"Cu": [0.32, -0.32]}, "with_spin_orbit": {"sizes_of_spin_moments_μB": {"Cu": 0.31}}, "without_it_on_the_same_k_points": {"sizes_of_spin_moments_μB": {"Cu": 0.31}}, "list_of_orders": [{"order": "the ground state's order (spins opposed in all of the Cu–Cu pairs at 3.49 Å, half at 6.77 Å and all at 7.30 Å)", "energy_meV_per_magnetic_atom": -19.2}, {"order": "spins opposed in all of the Cu–Cu pairs at 3.49 Å, none at 6.77 Å and none at 7.30 Å", "energy_meV_per_magnetic_atom": -16.4}, {"order": "spins opposed in none of the Cu–Cu pairs at 3.49 Å, half at 6.77 Å and all at 7.30 Å", "energy_meV_per_magnetic_atom": -12.4}, {"order": "spins opposed in all of the Cu–Cu pairs at 3.49 Å, all at 6.77 Å and none at 7.30 Å", "energy_meV_per_magnetic_atom": -11.7}, {"order": "parallel spins", "energy_meV_per_magnetic_atom": 0}]}, "ground_state": {"method": "r²SCAN", "program": "dft", "energy_above_hull_meV_per_atom": 78}, "notes_on_the_results": {"notes": ["By their coarse meshes of k-points, the list's energies can be several meV off.", "Spins are opposed in all of the Cu–Cu pairs at 3.49 Å.", "This is the lowest state found from ten collinear starts. The list's distances and energies, per Cu, are from rougher runs with fewer k-points, on the structure relaxed from parallel spins. With the full k-points, and relaxed only where that promised a gain, this state lies 17.1 meV per Cu below parallel spins. Relaxing this order promised next to no gain, so its structure is the one to which the parallel start relaxed. The list leaves out further states, from −10.5 up."]}}